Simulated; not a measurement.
{"formula": "Ca2Ni2Ag", "space_group": "Immm", "property": "relaxed structure and formation energy", "method": {"name": "r²SCAN", "program": "dft", "known_error": "On alloys and other crystals with few anions or none in our tests, it missed measured formation enthalpies by 0.05 eV per atom and volumes by 1.5% on average. Its competing phases and elements may have used any of our builds. Put on one zero, their energies agreed within 0.13 meV per atom in nine of ten, but about one magnetic run in fifty ended in another state."}, "notes": ["A learned potential took the relaxation's first steps, and DFT finished it. No distortion of lower symmetry was looked for, except any that an order of spins or orbitals brings, so the crystal may be unstable against one.", "The hull is built from a list of measured and predicted phases of these elements, in the same method. Most of those were relaxed by a learned potential and then loosely by DFT, which in a few left the potential's cell as it was.", "In our tests the cohesive energies of 22 transition metals missed by 0.4 eV per atom on average, and a compound carries its elements' errors in proportion.", "The states at the Fermi level are averaged over about 0.1 eV.", "The formation energy is relative to fcc Ca, ferromagnetic fcc Ni and fcc Ag.", "Our list of phases has no other structure of this formula, so none was compared."], "structure": {"cell": {"a": 4.328, "b": 5.284, "c": 8.543}, "sites": [["Ca", "4i", 0, 0, 0.2982], ["Ni", "4g", 0, 0.2783, 0], ["Ag", "2b", 0, 0.5, 0.5]], "relaxed_in": "r²SCAN", "before_relaxation": {"source": "a guess, made by putting other elements into another crystal's structure, and relaxing or resizing it with learned potentials", "space_group": "Immm", "cell": {"a": 4.266, "b": 5.413, "c": 8.442}, "sites": [["Ca", "4i", 0, 0, 0.2949], ["Ni", "4g", 0, 0.2855, 0], ["Ag", "2b", 0, 0.5, 0.5]]}}, "values": {"formation_energy_eV_per_atom": -0.119, "energy_above_hull_meV_per_atom": 76, "cohesive_energy_eV_per_atom": 3.39, "band_gap_eV": 0.0, "states_at_fermi_level_per_eV_per_atom": 0.4, "unenhanced_sommerfeld_coefficient_mJ_per_K2_per_mol_of_atoms": 0.95, "density_g_per_cm3": 5.19, "volume_Å3_per_atom": 19.54, "magnetic_order": "none", "dimensions_of_bonding": 3, "is_polar": false, "nearest_neighbours_Å": {"Ni–Ni": 2.34, "Ni–Ag": 2.62, "Ca–Ni": 2.94}, "neighbours": {"Ca": "6 Ni (2 at 2.94 and 4 at 3.00 Å), 4 Ag (2 at 3.15 and 2 at 3.34 Å) and 5 Ca (1 at 3.45 and 4 at 3.51 Å)", "Ni": "2 Ni at 2.34 and 2.94 Å, 2 Ag at 2.62 Å and 6 Ca (2 at 2.94 and 4 at 3.00 Å)", "Ag": "4 Ni at 2.62 Å and 8 Ca (4 at 3.15 and 4 at 3.34 Å) [icosahedron]"}, "lowest_mixture_of_other_formulas": [{"formula": "CaNi2", "space_group": "Fd-3m", "share_of_atoms": 0.6, "formation_energy_eV_per_atom": -0.121, "structure_is_from": "the Materials Project"}, {"formula": "CaAg", "space_group": "Cmcm", "share_of_atoms": 0.4, "formation_energy_eV_per_atom": -0.306, "structure_is_from": "the Materials Project"}], "energy_above_that_mixture_meV_per_atom": 76}, "notes_on_the_results": {"notes": ["The relaxed crystal is itself among the listed phases, one built by analogy with a form of Ca₂Pd₂Ag.", "No lower state came from starting with parallel or opposed spins."]}, "run_times": {"relaxation_and_ground_state": ["The learned potential PET-OMat, first guess at the structure, which DFT may not use (5 atoms): 10 s on 4 vCPUs (AMD EPYC).", "r²SCAN single point, 9 runs: from 8 s (5 atoms, 320 k-points, spin-polarised, light settings) to 38 s (10 atoms, 160 k-points, spin-polarised, light settings) on 4 vCPUs (Intel Xeon), summing to 2.4 min.", "r²SCAN single point, 3 runs (10 atoms, 192 k-points, spin-polarised, light settings): 10 to 16 s each on 16 vCPUs, summing to 41 s.", "r²SCAN relaxation (5 atoms, 432 k-points, 6 steps): 13 s on 4 vCPUs (Intel Xeon).", "r²SCAN single point with band energies (5 atoms, 480 k-points, bands at 348 k-points): 13 s on 4 vCPUs (Intel Xeon).", "Together these used 23 vCPU-minutes."]}}